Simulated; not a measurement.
{"material": "amorphous Ge₃₂Se₆₈", "family": "infrared chalcogenide glasses", "design": {"base": "Se", "second": "Ge", "second_percent": 32, "third": null, "third_percent": 0, "fourth": null, "fourth_percent": 0}, "nominal_atomic_percent": {"Ge": 32.0, "Se": 68.0}, "method": "A learned potential (a NEP) cooled 6 melts of about 100 atoms (starting temperature 1200 K) at 0.7 K/ps, under 0.3 GPa, and another, PET-MAD, annealed them. r²SCAN+rVV10 then relaxed each glass's atoms and volume at 0 K. The melts were cooled under a load, which was chosen to bring six trial glasses near their measured densities. So fast a quench leaves more disorder than a real glass has, and the composition may really crystallise or unmix. VASP then calculated the cells in r²SCAN+rVV10 at one k-point, without spin. A cell counts as relaxed if no force is over 0.15 eV/Å. A learned potential proposes how the ions follow a strain or a field, and directions in which it slides are pinned. That can leave one cell's modulus a fifth too high. The moduli are Voigt's averages, an upper bound. Neighbours are counted within 0.4 Å of the sum of their covalent radii but not across four-membered rings, and their means are over the atoms. The mean bond length averages each kind of bond's median. The formation energy is from the elements' crystals and molecules, whose runs had their own cutoff and k-meshes, with no correction. The electrons' responses are plain r²SCAN's. The spectrum is of independent electrons on a finer mesh, with the empty bands raised by HSE06's shift. Tauc's line is fitted where α is 100,000 to 400,000 per cm. The index is at 1550 nm, from that spectrum alone. The index leaves out the defects' absorption, below the Tauc gap or under 0.25 eV in r²SCAN. A nearly gapless cell's index can be a fifth from the others'.", "check_against_measurements": {"summary": "Against measurements on chalcogenide films and glasses, this method's mean error, and its root-mean-square error in a change, were: density 3% low and 4% (32 cases, and 1 with no value); Young's modulus 14% low and 20% (32 cases); index 7% high and 11% (18 cases); dielectric constant κ 4% high and 24% (8 cases, and 2 with no value); Tauc gap 22% low and 29% (27 cases). Over amorphous materials of all sorts, they were 1% high and 2% for 50 bond lengths, and 1% high and 13% for 53 coordination numbers. Between like materials the Tauc gap did no better than predicting no change. There were too few cases to judge dielectric constant κ. No formation energy or thermal conductivity was compared.", "properties": {"density": {"bar": "met", "least_change_taken_as_resolved": "10%"}, "Young's modulus": {"bar": "missed, with an error in a change of 20%, against a bar of 13% and 44% for predicting no change", "least_change_taken_as_resolved": "22%"}, "refractive index": {"bar": "missed, with an error in a change of 11%, against a bar of 3.5% and 22% for predicting no change", "least_change_taken_as_resolved": "13%"}, "mean bond length": {"bar": "missed, with an error in a change of 2.7% among films, against a bar of 2% and 22% for predicting no change", "least_change_taken_as_resolved": "4%"}, "mean coordination number": {"bar": "missed, with an error in a change of 13% (15% among films), against a bar of 10% and 69% for predicting no change", "least_change_taken_as_resolved": "17%"}}, "failed": {"Tauc gap, between like materials": "an error in a change of 29%, against a bar of 9% and 24% for predicting no change"}}, "remarks": ["Tauc's line is fitted to the cells' mean r²SCAN spectrum of independent electrons, raised by that much, where α is 100,000 to 400,000 cm⁻¹."], "density_g_per_cm3": {"mean": 4.142, "standard_error": 0.021, "cells": 6}, "youngs_modulus_gpa": {"mean": 15.626, "standard_error": 0.914, "cells": 6}, "refractive_index": {"mean": 2.484, "standard_error": 0.023, "cells": 4}, "static_dielectric_constant": {"mean": 8.468, "standard_error": 0.303, "cells": 4}, "tauc_gap_ev": {"mean": 1.36, "standard_error": 0.083, "cells": 4}, "mean_coordination": {"mean": 2.64, "standard_error": 0.0, "cells": 6}, "mean_bond_length_angstrom": {"mean": 2.38, "standard_error": 0.001, "cells": 6}, "formation_energy_ev_per_atom": {"mean": -0.193, "standard_error": 0.003, "cells": 6}, "reuss_lower_bound_on_youngs_modulus_gpa": 13.624, "neighbours": {"Ge": {"Ge": {"number": 0.031, "median_distance_angstrom": 2.526}, "Se": {"number": 3.922, "median_distance_angstrom": 2.38}}, "Se": {"Ge": {"number": 1.846, "median_distance_angstrom": 2.38}, "Se": {"number": 0.176, "median_distance_angstrom": 2.354}}}, "spectrum": {"note": "Near and below the gap it includes the defect states that so fast a quench leaves.", "photon_energy_ev": [0.4, 0.9, 1.4, 1.9, 2.4, 2.9, 3.4, 3.9, 4.4], "epsilon_2": [0.0, 0.272, 0.239, 0.681, 1.787, 3.67, 5.037, 4.929, 4.851]}, "notes_on_the_results": {"remarks": ["HSE06's highest filled and lowest empty levels at Γ, which may be a defect's, lie 1.79, 1.59, 0.72, 1.02 eV apart in the cells. It puts the six levels on each side of the gap 0.57 eV further apart, on average, than r²SCAN does.", "The cells' own indices are 2.425, 2.481, 2.537, 2.491, and those cells' mean density is 4.159 g/cm³."]}, "run_times": ["melt and quench on a learned NEP in LAMMPS, and an anneal on PET-MAD-S 1.6, 6 runs (100 atoms): 703 to 922 s each on 4 vCPUs (Intel Xeon).", "r²SCAN+rVV10 relaxation in VASP, 6 runs (100 atoms): 355 to 1,779 s each on 16 vCPUs (AMD EPYC, Intel Xeon).", "r²SCAN response to a field in VASP, 4 runs (100 atoms): 1,090 to 2,233 s each on 16 vCPUs (AMD EPYC, Intel Xeon).", "r²SCAN+rVV10 force constants in VASP, 4 runs (100 atoms): 424 to 701 s each on 16 vCPUs (AMD EPYC, Intel Xeon).", "r²SCAN+rVV10 elastic constants in VASP, 6 runs (100 atoms): 598 to 1,187 s each on 16 vCPUs (AMD EPYC, Intel Xeon).", "HSE06 levels in VASP, 4 runs (100 atoms): 159 to 283 s each on 16 vCPUs (AMD EPYC, Intel Xeon).", "r²SCAN optical spectrum in VASP, 4 runs (100 atoms): 436 to 588 s each on 16 vCPUs (AMD EPYC, Intel Xeon)."]}